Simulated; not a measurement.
{"formula": "V3MoO6", "space_group": "R3", "property": "quasiparticle band gap", "method": {"name": "G₀W₀ from r²SCAN, without phonons or spin–orbit coupling", "program": "VASP 6.6.1", "known_error": "In our tests on 16 magnetic insulators of 3d metals, G₀W₀ from r²SCAN missed the measured gap, mostly an optical one, by 0.35 eV on average and by 1.1 at worst, and was usually too narrow, but in one more, which r²SCAN leaves nearly without a gap, it was 2.3 eV too narrow."}, "notes": ["The remaining notes are on the crystal's structure and ground state.", "In r²SCAN+U, our DFT code puts Mo₂O₃, of which our lists have no measured sample, 0.2 eV per Mo below a mixture of Mo and MoO₂, with the metal at its fitted energy. VASP, whose U acts on other orbitals, puts it 0.1 eV above. So the energy of a reaction in which trivalent Mo changes its valence is unsure by a few tenths of an eV per Mo, which can bear on the energy above the hull.", "The gap in r²SCAN+U may be too narrow, but a U on Mo or W can also open a gap in a crystal that is really a metal.", "r²SCAN+U can choose the wrong magnetic order, or give one to a crystal that really has none."], "structure": {"cell": {"a": 5.098, "c": 14.124}, "sites": [["V", "3a", 0, 0, 0], ["V", "3a", 0, 0, 0.1992], ["V", "3a", 0, 0, 0.5005], ["Mo", "3a", 0, 0, 0.6973], ["O", "9b", 0.0048, 0.687, 0.5975], ["O", "9b", 0.0143, 0.3066, 0.1011]], "relaxed_in": "r²SCAN+U (U = 1 eV on V and 2.7 eV on Mo)", "starting_structure": "a calculated one from the Materials Project"}, "values": {"band_gap_eV": null}, "ground_state": {"method": "r²SCAN+U", "program": "our DFT code", "energy_above_hull_meV_per_atom": 14, "band_gap_eV": 0.82, "magnetic_order": "antiferromagnetic"}, "notes_on_the_results": {"notes": ["G₀W₀ gives no result, since VASP's run in r²SCAN ended with no gap, and so would screen the crystal as a metal."]}, "run_times": {"this_property": ["VASP, ground state for G₀W₀, unfinished (20 atoms, 2×2×2 k-mesh): 2.2 min on 16 vCPUs (Intel Xeon)."]}}